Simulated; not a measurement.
{"formula": "Cs2YbCl4", "space_group": "I4/mmm", "property": "effective masses", "method": {"name": "r²SCAN+rVV10 without spin–orbit coupling or phonons, as the bare bands' conductivity masses, averaged over each edge's carriers at 300 K", "program": "The DFT code and BoltzTraP2 26.3.1"}, "notes": ["A carrier's mass is the harmonic mean over directions.", "The distance to the next band is the least at one k-point, among the states within 0.1 eV of the edge.", "A density-of-states mass gives the effective density of states at 300 K, and can lie under the conductivity mass where a band isn't parabolic.", "Spin–orbit coupling on its heavy atoms can change the masses markedly.", "Values are capped at 50 mₑ. A heavier mass is only rough, and the interpolation's noise can make it far too light.", "The remaining notes are on the crystal's structure and ground state.", "r²SCAN binds trivalent Yb too weakly, by about 0.6 eV for each Yb atom beyond its usual error, and divalent YbCl₂ by 0.4, in our tests against measurement.", "r²SCAN puts ytterbium's filled 4f states too high, so the real gap may be much wider than r²SCAN's.", "The ground state's two gaps alone don't show whether spin–orbit coupling has inverted the bands.", "With spin–orbit coupling a gap in r²SCAN+rVV10 is usually too narrow, unless the bands are inverted, so it needn't be nearer the real one than the gap without."], "caution": "Some of these results are doubtful; see the notes after them.", "values": {"electron_mass_mₑ": 0.43, "electron_masses_by_direction_mₑ": {"in the ab plane": 0.42, "along c": 0.47}, "electron_density_of_states_mass_mₑ": 0.43, "effective_density_of_conduction_states_at_300_K_per_cm3": 7e+18, "conduction_bottom_at": "Γ", "distance_to_the_next_conduction_band_eV": 0.35, "hole_mass_mₑ": "over 50", "hole_masses_by_direction_mₑ": {"in the ab plane": 34, "along c": "over 50"}, "hole_density_of_states_mass_mₑ": 36, "effective_density_of_valence_states_at_300_K_per_cm3": 5.4e+21, "valence_top_at": "Γ", "distance_to_the_next_valence_band_eV": 0.0}, "structure": {"cell": {"a": 5.325, "c": 17.134}, "sites": [["Cs", "4e", 0, 0, 0.3571], ["Yb", "2a", 0, 0, 0], ["Cl", "4c", 0, 0.5, 0], ["Cl", "4e", 0, 0, 0.1585]], "relaxed_in": "r²SCAN+rVV10", "starting_structure": "a calculated one from the Materials Project"}, "ground_state": {"method": "r²SCAN+rVV10", "program": "dft", "energy_above_hull_meV_per_atom": 6, "magnetic_order": "none"}, "notes_on_the_results": {"notes": ["Holes, whose edge lies at Γ: 33.9 mₑ in the ab plane and 2200 along c, with a harmonic mean of 50. Their density-of-states mass, with all bands and valleys, is 36.0 mₑ. At the edge's own wavevector, the next band lies 0.01 eV lower. Among the states within 0.1 eV of the edge, that vertical distance falls to zero.", "The gap of these bands, 0.70 eV, is well under HSE06's, 2.83, so their edges may be other states than the real ones, or have other shapes.", "r²SCAN+rVV10 puts ytterbium's filled 4f states too high, so the holes here may be theirs where a real crystal's aren't."], "on_the_method": {"known_error": "We have no test on bands as narrow as its holes', whose masses depend strongly on the functional, and whose real carriers often hop as small polarons."}}, "run_times": {"this_property": ["r²SCAN+rVV10 single point with band energies, 5 runs (7 atoms, 100 k-points): from 11 s (bands at 1 k-point) to 16 s (bands at 43 k-points) on 4 vCPUs (AMD EPYC), summing to 67 s.", "r²SCAN+rVV10 single point with band energies, 2 runs (7 atoms, 100 k-points, bands at 320 k-points): 14 s each on 16 vCPUs (AMD EPYC).", "BoltzTraP2, band interpolation and Boltzmann transport (7 atoms, 9 bands, 114 irreducible k-points): 14 s on 4 vCPUs (AMD EPYC).", "Together these used 13 vCPU-minutes."]}}